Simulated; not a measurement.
{"formula": "Ni2Ge3S3", "space_group": "R-3", "property": "Bader charges", "method": {"name": "r²SCAN, with Bader's analysis of the density", "program": "our DFT code", "known_error": "In our tests on over 100 crystals, our DFT code's and VASP's mean charges of an element differed by 0.01 e in the median, and by about 0.3 e at most, in perchlorates, where our DFT code's match a calculation with all the electrons."}, "notes": ["A Bader charge is not an oxidation state: in a salt it's usually smaller, and in an alloy it also counts how the atoms share the space.", "Our own script averages the atoms' charges, and gives any maximum of the density on a bond between two like atoms of a non-metal or metalloid to those atoms.", "Electrons between the atoms, as in an electride, count as an atom's unless the density has a maximum there.", "The remaining notes are on the crystal's structure and ground state.", "r²SCAN can give a metal moments that are too large, or that the real one lacks, and can choose the wrong order."], "values": {"mean_charges_e": {"Ni": 0.22, "Ge": 0.63, "S": -0.78}, "mean_basin_volumes_Å3": {"Ni": 11.9, "Ge": 16.7, "S": 20.6}}, "structure": {"cell": {"a": 11.553, "c": 14.165}, "sites": [["Ni", "6c", 0, 0, 0.2454], ["Ni", "18f", 0.0002, 0.4994, 0.7557], ["Ge", "18f", 0.0152, 0.8353, 0.337], ["Ge", "18f", 0.0545, 0.4547, 0.6025], ["S", "18f", 0.0238, 0.8383, 0.8341], ["S", "18f", 0.0524, 0.4542, 0.0969]], "relaxed_in": "r²SCAN", "starting_structure": "a calculated one from the Alexandria database"}, "ground_state": {"method": "r²SCAN", "program": "our DFT code", "energy_above_hull_meV_per_atom": 61, "magnetic_order": "ferromagnetic"}, "run_times": {"this_property": ["Our DFT code, r²SCAN single point with Bader charges (32 atoms, 6×6×6 k-mesh, spin-polarised): 4.6 min on 16 vCPUs (Intel Xeon)."]}}